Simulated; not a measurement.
{"formula": "ZrRh5P", "space_group": "P4/mmm", "property": "Bader charges", "method": {"name": "r²SCAN, with Bader's analysis of the density", "program": "our DFT code", "known_error": "In our tests on over 100 crystals, our DFT code's and VASP's mean charges of an element differed by 0.01 e in the median, and by about 0.3 e at most, in perchlorates, where our DFT code's match a calculation with all the electrons."}, "notes": ["Sites are numbered by element in the order of the structure's list, and are given only where an element's atoms differ by 0.05 e or more.", "A Bader charge is not an oxidation state: in a salt it's usually smaller, and in an alloy it also counts how the atoms share the space.", "Our own script averages the atoms' charges, and gives any maximum of the density on a bond between two like atoms of a non-metal or metalloid to those atoms.", "Electrons between the atoms, as in an electride, count as an atom's unless the density has a maximum there."], "structure": {"cell": {"a": 3.906, "c": 6.744}, "sites": [["Zr", "1a", 0, 0, 0], ["Rh", "1c", 0.5, 0.5, 0], ["Rh", "4i", 0, 0.5, 0.2982], ["P", "1d", 0.5, 0.5, 0.5]], "relaxed_in": "r²SCAN", "starting_structure": "a calculated one from the Alexandria database"}, "values": {"mean_charges_e": {"Zr": 1.77, "Rh": -0.35, "P": -0.02}, "charges_of_unlike_sites_e": {"Rh1": -0.58, "Rh2": -0.29}, "mean_basin_volumes_Å3": {"Zr": 11.7, "Rh": 15.9, "P": 11.6}}, "ground_state": {"method": "r²SCAN", "program": "our DFT code", "energy_above_hull_meV_per_atom": 14, "magnetic_order": "none"}, "run_times": {"this_property": ["Our DFT code, r²SCAN single point with Bader charges (7 atoms, 810 k-points): 23 s on 4 vCPUs (AMD EPYC)."]}}